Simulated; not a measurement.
{"formula": "Ba2TiGe2O8", "space_group": "P4bm", "property": "Seebeck coefficient against doping and temperature", "of": {"carriers": "electrons"}, "method": {"name": "Boltzmann equation at a constant relaxation time, on r²SCAN's bands with spin–orbit coupling", "program": "The DFT code and BoltzTraP2 26.3.1", "known_error": "In our only tests with gaps over 1 eV in r²SCAN, on three oxides and TiCoSb, whose gaps reach 2.2 eV, it fell short of all 14 measured coefficients, typically by a third. Our checks add no k-points between the lines that a note describes, so a value can occasionally be off by several times what they show, above all where many bands cross near an edge, as in a supercell."}, "notes": ["Each mass is that of one parabolic band with as many electrons and the same conductivity or Seebeck coefficient.", "The values without an axis are for grains of all orientations side by side.", "While one sign of carrier conducts, the coefficient depends on how the relaxation time changes with energy, and not on its length. The second set of values has scattering in proportion to the density of states, which in doped crystals missed measurements by more, nearly always falling short, and sometimes had the wrong sign.", "Doping only moves the Fermi level in the static crystal's bands, which is crude at 10²¹ per cm³. Phonon drag and polarons are left out, and whether the crystal can be so doped or so heated isn't calculated.", "The remaining notes are on the crystal's structure and ground state.", "A measured crystal that otherwise matches it is reported with a distortion to a lower symmetry, which the calculated one lacks.", "In a wide-gap oxide of Ti, V, Nb, Ta, Mo or W, the gap in r²SCAN is typically 0 to 15% below the measured edge of absorption, by our tests."], "caution": "Some of these results are doubtful; see the notes after them.", "structure": {"cell": {"a": 8.762, "c": 5.365}, "sites": [["Ba", "4c", 0.172, 0.672, 0], ["Ti", "2a", 0, 0, 0.4425], ["Ge", "4c", 0.3681, 0.8681, 0.4784], ["O", "2a", 0, 0, 0.7568], ["O", "2b", 0.5, 0, 0.3414], ["O", "4c", 0.3729, 0.8729, 0.7972], ["O", "8d", 0.0806, 0.1985, 0.3296]], "relaxed_in": "r²SCAN", "starting_structure": "a measured one from the Crystallography Open Database"}, "values": {"net_doping_per_cm3": [1e+18, 1e+19, 1e+20, 1e+21], "seebeck_coefficient_microvolt_per_K": {"300 K": [-693, -495, -298, -110], "600 K": [-761, -563, -365, -169], "900 K": [-801, -603, -405, -209]}, "seebeck_coefficient_with_scattering_by_density_of_states_microvolt_per_K": {"300 K": [-648, -450, -256, -85], "600 K": [-817, -618, -424, -260], "900 K": [-899, -701, -504, -315]}, "seebeck_coefficient_by_axis_microvolt_per_K": {"a": {"300 K": [-692, -494, -296, -106], "600 K": [-753, -555, -356, -159], "900 K": [-788, -589, -391, -193]}, "c": {"300 K": [-705, -507, -312, -139], "600 K": [-808, -610, -412, -224], "900 K": [-862, -663, -465, -271]}}, "conductivity_over_relaxation_time_1e18_per_ohm_m_s": {"300 K": [0.0071, 0.07, 0.69, 5.6], "600 K": [0.0042, 0.042, 0.42, 3.6], "900 K": [0.0031, 0.031, 0.31, 2.8]}, "conductivity_over_relaxation_time_by_axis_1e18_per_ohm_m_s": {"a": {"300 K": [0.0094, 0.094, 0.92, 7.3], "600 K": [0.0054, 0.054, 0.53, 4.5], "900 K": [0.0038, 0.038, 0.37, 3.3]}, "c": {"300 K": [0.0024, 0.024, 0.24, 2.0], "600 K": [0.0018, 0.018, 0.18, 1.7], "900 K": [0.0017, 0.017, 0.17, 1.7]}}, "fermi_level_above_the_conduction_band_bottom_eV": {"300 K": [-0.15, -0.09, -0.03, 0.05], "600 K": [-0.36, -0.24, -0.12, 0.01], "900 K": [-0.59, -0.41, -0.23, -0.04]}, "conductivity_mass_in_electron_masses": {"300 K": [4.0, 4.0, 4.1, 5.1], "600 K": [6.6, 6.7, 6.8, 7.9], "900 K": [9.1, 9.1, 9.2, 10]}, "seebeck_mass_in_electron_masses": {"300 K": [4.7, 4.7, 4.7, 4.0], "600 K": [4.0, 4.0, 3.9, 3.7], "900 K": [3.6, 3.6, 3.6, 3.5]}, "highest_power_factor_over_relaxation_time_1e10_W_per_m_K2_s": {"300 K": 8.6, "600 K": 10, "900 K": 12}, "doping_at_that_power_factor_per_cm3": {"300 K": 4e+20, "600 K": 8e+20, "900 K": 1e+21}, "seebeck_coefficient_at_that_power_factor_microvolt_per_K": {"300 K": -180, "600 K": -192, "900 K": -209}, "gap_of_these_bands_eV": 4.5}, "ground_state": {"method": "r²SCAN", "program": "dft", "energy_above_hull_meV_per_atom": 9, "magnetic_order": "none"}, "notes_on_the_results": {"notes": ["The bands have a gap of 4.50 eV, against a gap of 4.50 eV without spin–orbit coupling.", "Within 0.3 eV of their bottom, the conduction bands have minima at Γ (one valley, shared by 2 bands), at X (2 valleys, 0.12 eV higher) and at Γ (one valley, 0.15 eV higher). Valleys with a barrier of under 15 meV between them count as one. Where two bands cross, the interpolation can make the crossing look like a valley.", "The sums count the calculated bands' states within 1.2 eV of the band edges, with BoltzTraP2's limit on the Fermi function's argument (fd._FD_XMAX) set to 60. For the second set, our script finds the mean squared velocity at each energy in bins of 0.005 meV, on up to eight randomly shifted k-meshes.", "BoltzTraP2 interpolated the bands from 716 k-points that symmetry leaves distinct, and misses further points near the edges by about 1 meV. The crystal's lattice planes lie up to 8.8 Å apart, so each k-point near a band edge was put on a line of 12 across the zone, at right angles to those planes. As a check, the sums were repeated with lines of half as many, with other random shifts. That changes the given tables of Seebeck coefficients and conductivities by 1% or less, with a coefficient's size taken as at least 86 μV/K and at most 500.", "The highest power factor is sought among the dopings of 10¹⁷ to 10²¹ per cm³ that give the coefficient the carriers' own sign, and leave the Fermi level within 0.5 eV of the gap. At 900 K it is still rising at one of those limits.", "The remaining notes are on the crystal's structure and ground state.", "The crystal's relaxation began in space group Cmm2 with 26 atoms in the primitive cell, and ended within 0.03 Å of the higher symmetry of space group P4bm."]}, "run_times": {"this_property": ["r²SCAN+SOC single point with band energies, 3 runs (26 atoms, 24 k-points): from 37 s (bands at 24 k-points) to 2.7 min (bands at 132 k-points) on 16 vCPUs (AMD EPYC), summing to 5.3 min.", "r²SCAN+SOC single point with band energies, 3 runs (26 atoms, 24 k-points): from 3.5 min (bands at 160 k-points) to 4.4 min (bands at 159 k-points) on 16 vCPUs (Intel Xeon), summing to 12 min.", "BoltzTraP2, band interpolation and Boltzmann transport, 2 runs (26 atoms, 58 bands): 51 s (716 irreducible k-points) and 55 s (566 irreducible k-points) on 4 vCPUs (AMD EPYC).", "BoltzTraP2, band interpolation and search for valleys (26 atoms, 58 bands, 244 irreducible k-points): 2 s on 4 vCPUs (AMD EPYC).", "Together these used 4.8 vCPU-hours."]}}